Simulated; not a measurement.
{"formula": "EuTc(PO4)2", "space_group": "C2/m", "property": "relaxed structure and formation energy", "method": {"name": "r²SCAN", "program": "dft", "known_error": "On oxides and halides in our tests, it missed measured formation enthalpies by 0.07 eV per atom and volumes by 1% on average. Its competing phases and elements may have used any of our builds. Put on one zero, their energies agreed within 0.13 meV per atom in nine of ten, but about one magnetic run in fifty ended in another state."}, "notes": ["A learned potential took the relaxation's first steps, and DFT finished it. No distortion of lower symmetry was looked for, except any that an order of spins or orbitals brings, so the crystal may be unstable against one.", "The hull is built from a list of measured and predicted phases of these elements, in the same method. Most of those were relaxed by a learned potential and then loosely by DFT, which in a few left the potential's cell as it was.", "In our tests the cohesive energies of 22 transition metals missed by 0.4 eV per atom on average, and a compound carries its elements' errors in proportion.", "The density takes Tc's mass number as 98.", "A label such as O1 counts that element's sites, in the structure's order.", "Our list of phases has no other structure of this formula, so none was compared.", "r²SCAN can make the volume of a compound of divalent Eu 5% too small.", "Technetium has no stable isotope, so this crystal is radioactive.", "r²SCAN can give a metal moments that are too large, or that the real one lacks, and can choose the wrong order."], "caution": "Some of these results are doubtful; see the notes after them.", "values": {"formation_energy_eV_per_atom": -2.495, "energy_above_hull_meV_per_atom": 0, "cohesive_energy_eV_per_atom": 5.66, "band_gap_eV": 0.0, "states_at_fermi_level_per_eV_per_atom": 0.28, "unenhanced_sommerfeld_coefficient_mJ_per_K2_per_mol_of_atoms": 0.67, "density_g_per_cm3": 4.78, "volume_Å3_per_atom": 12.74, "magnetic_order": "ferrimagnetic", "kind_of_order_is_decided_in_this_method": false, "net_moment_μB_per_formula_unit": 4.0, "dimensions_of_bonding": 3, "is_polar": false, "nearest_neighbours_Å": {"P–O": 1.51, "Tc–O": 1.97, "Eu–O": 2.5}, "neighbours": {"Eu": "10 O (2 at 2.50, 4 at 2.52 and 4 at 3.15 Å)", "Tc": "6 O (2 at 1.97 and 4 at 2.04 Å) [TcO₆ octahedron, angles 84 to 96°]", "P": "4 O (1 at 1.51, 1 at 1.52 and 2 at 1.56 Å)", "O1": "1 P at 1.52 Å and 1 Tc at 1.97 Å (P–O–Tc 139°)", "O2": "1 P at 1.51 Å and 3 Eu (1 at 2.50 and 2 at 3.15 Å)", "O3": "1 P at 1.56 Å, 1 Tc at 2.04 Å (P–O–Tc 131°) and 1 Eu at 2.52 Å"}, "shortest_distances_of_other_pairs_Å": {"Eu–P": 3.45, "Eu–Tc": 3.63}, "lowest_mixture_of_other_formulas": [{"formula": "Eu2P3O10", "space_group": "Cm", "share_of_atoms": 0.625, "formation_energy_eV_per_atom": -2.863, "structure_is_by_analogy": true}, {"formula": "TcP2O7", "space_group": "P2_1", "share_of_atoms": 0.208, "formation_energy_eV_per_atom": -2.136, "structure_is_by_analogy": true}, {"formula": "TcO2", "space_group": "P2_1/c", "share_of_atoms": 0.156, "formation_energy_eV_per_atom": -1.667, "structure_is_from": "the Materials Project"}, {"formula": "Tc", "share_of_atoms": 0.01}], "energy_above_that_mixture_meV_per_atom": 0}, "structure": {"cell": {"a": 8.013, "b": 5.269, "c": 7.254, "beta": 93.06}, "sites": [["Eu", "2a", 0, 0, 0], ["Tc", "2c", 0, 0, 0.5], ["P", "4i", 0.3677, 0, 0.7209], ["O", "4i", 0.2438, 0, 0.5542], ["O", "4i", 0.2967, 0, 0.91], ["O", "8j", 0.0205, 0.2587, 0.2925]], "relaxed_in": "r²SCAN", "before_relaxation": {"source": "a calculated one from the Open Quantum Materials Database", "space_group": "C2/m", "cell": {"a": 7.846, "b": 5.225, "c": 7.199, "beta": 93.44}, "sites": [["Eu", "2a", 0, 0, 0], ["Tc", "2c", 0, 0, 0.5], ["P", "4i", 0.3728, 0, 0.7251], ["O", "4i", 0.2494, 0, 0.5504], ["O", "4i", 0.2997, 0, 0.9144], ["O", "8j", 0.0118, 0.2569, 0.2904]]}}, "notes_on_the_results": {"notes": ["The states at the Fermi level are averaged over about 0.1 eV. Its bands overlap so little that this average may be what gives it most of them, so they and the Sommerfeld coefficient are only rough.", "Through its 10 O, Eu shares edges with 6 Eu, 2 Tc and 4 P, and corners with 2 P. Through its 6 O, Tc shares edges with 2 Eu, and corners with 6 P. Through its 4 O, P shares edges with 2 Eu, and corners with 1 Eu and 3 Tc.", "The formation energy is relative to distorted bcc Eu (antiferromagnetic in r²SCAN), hcp Tc, black P (measured enthalpies usually start from red P or else from white P, which lies higher) and O₂ molecules.", "The relaxed crystal is itself among the listed phases, one from OQMD.", "The magnetic order is undecided, since the lowest states are too close to rank with confidence.", "Any gap is under 0.05 eV, as the valence and conduction bands touch or nearly do. r²SCAN puts europium's filled 4f states too high, which often closes a gap, and then makes its magnetic order unreliable. In that functional the crystal's electrons nearly fill whole bands, so the real one may well be a semiconductor."]}, "run_times": {"relaxation_and_ground_state": ["The learned potential PET-OMat, first guess at the structure, which DFT may not use (12 atoms): 13 s on 4 vCPUs (AMD EPYC).", "r²SCAN single point, 3 runs (12 atoms, spin-polarised): from 21 s (64 k-points) to 32 s (128 k-points, light settings) on 4 vCPUs (Intel Xeon), summing to 83 s.", "r²SCAN single point, 10 runs (spin-polarised): from 8 s (24 atoms, 64 k-points, light settings) to 44 s (24 atoms, 288 k-points) on 16 vCPUs, summing to 3.2 min.", "r²SCAN relaxation, 3 runs (spin-polarised): from 29 s (12 atoms, 576 k-points, 6 steps) to 43 s (12 atoms, 288 k-points, 7 steps) on 16 vCPUs, summing to 1.9 min.", "r²SCAN single point with band energies, 3 runs (12 atoms, 576 k-points, spin-polarised): from 25 s (bands at 82 k-points) to 35 s (bands at 432 k-points) on 16 vCPUs (Intel Xeon), summing to 87 s.", "Together these used 1.9 vCPU-hours."]}}